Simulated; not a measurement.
{"formula": "V3Pd", "space_group": "Cmmm", "property": "optical response and colour of a metal", "method": {"name": "r²SCAN", "program": "dft", "known_error": "In our tests on 21 metals, its reflectance near 633 nm missed the measured one by 4 percentage points in the median, but by 19 to 28 in copper, TiN and AuAl₂, and in an earlier test by 38 in VN."}, "notes": ["The spectrum is that of independent particles, without local fields or spin–orbit coupling. The free electrons' damping isn't calculated, but taken as 0.1 eV. The transitions between bands are smeared by 0.1 eV, and their lifetimes, which would smooth peaks and dips, are left out.", "A reflectance is a flat surface's at normal incidence, and the colour is that of its mirror reflection in daylight. They and ε are means over polarisations. The film is free-standing and has that mean ε, and the sunlight is AM1.5G. The sphere is far smaller than the wavelength, and a value for a range is a mean over photon energy. The dip is the lowest clear local minimum from 390 to 750 nm, and its place is only rough.", "These are the figures of the magnetic order that is given, and can change much with that order. The plasma energy and colour can be far off if the moments are false. Its magnetic order, with its orbitals, has less symmetry than the structure, and so adds to any difference between polarisations. Domains, or warmth, would average that part out.", "The lowest plasmon is taken as the first energy at which ε₁ rises through zero with an ε₂ under 2, or under 5 if that zero is sharp. The strongest peak of energy loss can lie far higher. Over 8 eV ε₁ often grazes zero, so the plasmon can be many eV wide, and another zero could have counted. Its energy hasn't been tested against measurement."], "caution": "The crystal's structure or ground state is in some doubt; see the notes after the results.", "structure": {"cell": {"a": 3.107, "b": 4.292, "c": 8.265}, "sites": [["V", "2a", 0, 0, 0], ["V", "4l", 0, 0.5, 0.2416], ["Pd", "2d", 0, 0, 0.5]], "relaxed_in": "r²SCAN", "starting_structure": "a guess, made by putting other elements into another crystal's structure, and relaxing or resizing it with learned potentials"}, "values": {"unscreened_plasma_energy_of_free_electrons_eV": 3.89, "polarisation_of_plasmon_and_onset": "along a", "lowest_plasmon_eV": 9.92, "interband_onset_eV": null, "reflectance_percent": {"450 nm": 56, "550 nm": 60, "633 nm": 61, "650 nm": 61}, "permittivity_at_633_nm": {"ε1": -3.1, "ε2": 29}, "dip_in_reflectance": {"wavelength_nm": 430, "reflectance_percent": 56}, "interband_ε2": {"0.5 eV": 115, "0.75 eV": 70, "1 eV": 55, "1.25 eV": 42, "1.5 eV": 33, "2 eV": 29, "3 eV": 23, "5 eV": 7.9}, "plasmonic_quality_−ε1/ε2_at_633_nm": 0.11, "colour_CIELAB": {"L*": 82, "a*": 0, "b*": 3, "C*": 3}, "sunlight_absorbed_by_an_opaque_piece_percent": 35, "daylight_through_a_10_nm_film_percent": 16, "width_of_hyperbolic_range_eV": null, "absorption_of_a_small_sphere_in_water_um2_per_um3": {"400 to 700 nm": 11, "700 to 1350 nm": 3.8}, "mean_interband_ε2_from_800_to_2500_nm": 58}, "ground_state": {"method": "r²SCAN", "program": "dft", "energy_above_hull_meV_per_atom": 46, "magnetic_order": "antiferromagnetic", "kind_of_order_is_decided_in_this_method": false}, "notes_on_the_results": {"notes": ["The free electrons' plasma energy is 3.89 eV (4.3 along a, 4.1 along b and 3.1 along c). The plasmon is given for light polarised along a, where the crystal conducts best. That polarisation's ε₁ first rises through zero at 2.59 eV, but with an ε₂ of 23 that is too damped to count as a plasmon. The lowest zero that is sharp, or has little loss, is the plasmon at 9.92 eV.", "For light polarised along a, the ε₂ of the transitions between bands is already over 1 at 0.3 eV, the lowest energy that is looked at, so no onset is given. A clear window, in which it stays under 1 just above the plasmon, is looked for only where the plasmon lies under 5 eV.", "At 633 nm, by axis, ε is −4.1 + 27i along a, 2.2 + 27i along b and −7.4 + 33i along c. Depending on the polarisation, it reflects 61% along a, 57% along b and 66% along c, a contrast of 8 points by the unrounded values.", "The absorption of a small sphere of it in water has no strong, clear peak between 0.5 and 5 eV, but rises to 53 μm² per μm³ by 5 eV. The sphere's plasmon needs ε₁ near −3.5 and a small ε₂.", "From 2.52 eV to 3.01 eV, ε₁ is negative for one polarisation and positive for another, and that is the widest of several such stretches. But to count as hyperbolic it has to be larger in size than ε₂ in both, and no such range is 0.05 eV wide. Within that stretch it comes nearest at 2.68 eV, where ε is 0.72 + 23i along a, −1.4 + 21i along b and −2.6 + 21i along c.", "The order of its spins splits polarisations that the structure makes alike, so its contrast between polarisations and any hyperbolic range may owe something to that order, and aren't given as values.", "The remaining notes are on the crystal's structure and ground state.", "Another structure of this formula, a measured one (COD 1523039) in space group Pm-3n, lies 42 meV per atom below the crystal.", "The magnetic order is undecided, since the lowest states are too close to rank with confidence. Only some starts reach its moments, and DFT often gives such a metal moments that the real one lacks, so this one's may not be real.", "In its magnetic order, a distortion strains the crystal by up to 0.4%, which is averaged out in the structure that is given."]}, "run_times": {"this_property": ["r²SCAN single point with independent-particle optics (8 atoms, 2,352 k-points, 134 bands, k·p interpolation between the k-points, spin-polarised): 2.8 min on 16 vCPUs (AMD EPYC)."]}}